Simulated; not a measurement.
{"formula": "MnB4", "space_group": "Pnnm", "property": "relaxed structure and ground state", "method": {"name": "r²SCAN+rVV10", "program": "dft", "in_general": "The crystal is relaxed with density functional theory in a plane-wave PAW code, using r²SCAN+rVV10, with spin. That is r²SCAN, a meta-GGA functional, with the nonlocal rVV10 term for dispersion forces. DFT starts from a learned potential's guess (PET-MAD or PET-OMat) where that lies near the starting structure, and from the starting structure too where the guess goes far. A few collinear magnetic orders are tried wherever a moment survives, and the relaxation keeps the starting symmetry unless such an order lowers it. All this is at 0 K, for perfectly ordered crystals, without zero-point energy, spin–orbit coupling or a Hubbard U.", "caveats": ["In our tests, without rVV10, r²SCAN made most magnetic metals' net moments too large, a few by over half. A weak moment can be several times too large, and even a large one may not be real."]}, "notes": ["In our tests, without rVV10, r²SCAN made most magnetic metals' net moments too large, a few by over half. A weak moment can be several times too large, and even a large one may not be real."], "structure": {"cell": {"a": 4.587, "b": 5.335, "c": 2.934}, "sites": [["Mn", "2a", 0, 0, 0], ["B", "4g", 0.1663, 0.3694, 0], ["B", "4g", 0.2349, 0.6837, 0]], "relaxed_in": "r²SCAN+rVV10", "starting_structure": "a calculated one from the Materials Project", "before_relaxation": {"space_group": "P2_1/c", "cell": {"a": 5.422, "b": 5.327, "c": 5.455, "beta": 114.82}, "sites": [["Mn", "4e", 0.2287, 0.0006, 0.2223], ["B", "4e", 0.1352, 0.6871, 0.362], ["B", "4e", 0.1707, 0.1299, 0.8244], ["B", "4e", 0.3367, 0.6293, 0.1582], ["B", "4e", 0.3706, 0.1814, 0.6255]]}}, "values": {"volume_Å3_per_atom": 7.18, "density_g_per_cm3": 4.54, "formation_energy_eV_per_atom": -0.251, "cohesive_energy_eV_per_atom": 5.98, "band_gap_eV": 0.0, "magnetic_order": "antiferromagnetic", "net_spin_moment_μB_per_formula_unit": 0.0, "largest_atomic_spin_moment_μB": 0.73}, "notes_on_the_results": {"notes": ["Relaxed MnB₄: space group Pnnm, 10 atoms in the primitive cell, 7.18 Å³ per atom, 4.54 g/cm³", "The crystal began in space group P2_1/c with 20 atoms in the primitive cell, and ended within 0.03 Å of this higher symmetry.", "Neighbours: Mn has 12 B at 2.00 to 2.23 Å. B1 has 5 B at 1.71 to 2.07 Å and 3 Mn (1 at 2.11 and 2 at 2.23 Å). B2 has 4 B (1 at 1.71, 2 at 1.83 and 1 at 1.86 Å) and 3 Mn (1 at 2.00 and 2 at 2.14 Å). The shortest Mn–Mn distance is 2.93 Å.", "DFT ends in this structure both from the starting structure and from a learned potential's guess.", "Formation energy: −0.251 eV per atom, from antiferromagnetic δ-Mn (space group Im-3m, lower in r²SCAN+rVV10 than its usual form) and α-rhombohedral B (space group R-3m).", "Magnetism: antiferromagnetic, with no net moment. Spins are parallel out to 2.93 Å, and opposed in all of the Mn–Mn pairs at 3.81 Å and in none at 4.59 Å. The spins form alternating (010) layers, 2.7 Å apart. The moments within atomic spheres, whose radii are about 0.4 of each atom's shortest bond and so grow with it, are Mn ±0.73 μB.", "This is the lowest state found from 27 collinear starts. On one structure close to the final one, rougher runs with fewer k-points give the states these energies in meV per Mn, by the share of Mn–Mn pairs that are opposed: this order (none at 2.93 Å, all at 3.81 Å and none at 4.59 Å), −15.8; none at 2.93 Å, half at 3.81 Å and all at 4.59 Å, −9.2; none at 2.93 Å, half at 3.81 Å and none at 4.59 Å, −5.5; parallel, 0; all at 2.93 Å, half at 3.81 Å and all at 4.59 Å (0.4 μB on Mn), +130. With each relaxed and with the full k-points, this state lies 14.3 meV per Mn below parallel spins. The list leaves out further states, from +47 up.", "Parallel spins gain 36 meV per Mn over the state without moments, to which they first led, when they are relaxed from the opposed order's symmetrised structure and larger moments. That shifts atoms by up to 0.14 Å, and the gain includes any tilts or other moves that come with it. The comparison of the orders is with that state.", "Band gap (r²SCAN+rVV10): none, so it is a metal. Its electrons could fill whole bands, but these overlap the next by at least 1.59 eV. The density of states at the Fermi level, averaged over about 0.1 eV, is 0.05 per eV per atom."]}, "run_times": {"this_calculation": ["r²SCAN+rVV10 single point, 38 runs: from 4 s (20 atoms, 252 k-points, light settings) to 44 s (20 atoms, 192 k-points, spin-polarised, light settings) on 16 vCPUs, summing to 9.9 min.", "r²SCAN+rVV10 single point (20 atoms, 72 k-points, spin-polarised): 13 s on 4 vCPUs (AMD EPYC).", "r²SCAN+rVV10 relaxation, 6 runs (20 atoms): from 12 s (256 k-points, 10 steps) to 2.2 min (256 k-points, spin-polarised, 6 steps) on 16 vCPUs, summing to 4.5 min.", "r²SCAN+rVV10 single point with band energies (10 atoms, 1,232 k-points, bands at 756 k-points, spin-polarised): 26 s on 16 vCPUs (AMD EPYC).", "Together these used 4.0 vCPU-hours."]}}